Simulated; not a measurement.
{"formula": "Cs3Rb2TlCl6", "space_group": "C2/m", "property": "refractive index and optical absorption", "method": {"name": "r²SCAN+rVV10 by independent particles, moved to HSE06's gap, without excitons, local fields, phonons or spin–orbit coupling", "program": "dft", "known_error": "In our tests on 54 crystals with direct gaps over 1.2 eV, it missed the refractive index measured below the gap by 3% on average, while Abbe numbers were about a quarter too high, and absorption near the edge was often only half the measured."}, "notes": ["If p, d or f levels of Tl form a band edge, spin–orbit coupling mixes them, which can shrink the spread between polarisations.", "The onsets share the error of HSE06's gap. In our tests on ten halides of Tl or Pb, HSE06 without spin–orbit coupling missed the measured gap by 0.3 eV on average, either way.", "In our tests on five halides of Tl or Pb, HSE06's gap with the coupling was 0.4 to 1.0 eV narrower than the measured one.", "Coordinates of k are in the reciprocal axes of the conventional cell.", "The remaining notes are on the crystal's structure and ground state.", "Without spin–orbit coupling, the gap in r²SCAN+rVV10 of a halide of Tl or Pb is typically about 10% too narrow.", "With spin–orbit coupling a gap in r²SCAN+rVV10 is usually too narrow, so it needn't be nearer the real one than the gap without."], "caution": "Some of these results are doubtful; see the notes after them.", "structure": {"cell": {"a": 20.667, "b": 4.726, "c": 9.491, "beta": 103.65}, "sites": [["Cs", "2a", 0, 0, 0], ["Cs", "4i", 0.3337, 0, 0.6642], ["Rb", "4i", 0.334, 0, 0.1669], ["Tl", "2c", 0, 0, 0.5], ["Cl", "4i", 0.1613, 0, 0.593], ["Cl", "4i", 0.1704, 0, 0.0755], ["Cl", "4i", 0.4965, 0, 0.2632]], "relaxed_in": "r²SCAN+rVV10", "starting_structure": "a calculated one from the Alexandria database"}, "values": {"refractive_index_at_long_wavelengths": 1.65, "electronic_permittivity": 2.71, "refractive_index_at_589_nm": 1.67, "birefringence_at_long_wavelengths": 0.004, "birefringence_at_589_nm": 0.004, "abbe_number": 36, "onset_of_direct_absorption_at_1_per_μm_eV": 5.2, "onset_above_band_gap_eV": 0.13, "onset_of_direct_absorption_at_10_per_μm_eV": 5.69, "direct_absorption_at_589_nm_per_μm": 0, "efficiency_of_an_ideal_solar_cell_0.5_μm_thick_by_direct_absorption_percent": 0.0}, "ground_state": {"method": "r²SCAN+rVV10", "program": "dft", "energy_above_hull_meV_per_atom": 32, "magnetic_order": "none"}, "notes_on_the_results": {"notes": ["Every transition is moved up by 0.66 eV, which makes the least direct gap 5.20 eV, as in HSE06. The band gap in HSE06 is 5.07 eV, and without phonons nothing is absorbed between the two.", "The transition across r²SCAN+rVV10's least direct gap, at the zone-boundary point k = (0, 0, 0.5), is allowed: its Kane energy 2|p|²/m is 1.26 eV, as a mean over polarisations.", "Some polarisation reaches 1 per μm at 5.20 eV, and at 5.62 eV all of them do, a spread of 0.42 eV. The first polarisation lies at 5° from c and the last at 35° from a, 74° apart.", "Up to 12 eV, the mean ε₂, smoothed by 0.1 eV, has peaks of 3.3 at 6.9 eV and 3.4 at 10.5 eV.", "Spin–orbit coupling, which is left out, narrows the least direct gap by 0.27 eV, and may move the onsets by as much."]}, "run_times": {"this_property": ["HSE06 single point with band energies (12 atoms, 15 k-points, bands at 8 k-points): 24 s on 16 vCPUs (Intel Xeon).", "r²SCAN+rVV10 single point with independent-particle optics (12 atoms, 36 k-points, 126 bands, k·p interpolation between the k-points): 91 s on 4 vCPUs (Intel Xeon).", "r²SCAN+rVV10 single point with independent-particle optics (12 atoms, 36 k-points, 1 k-point for the optics, 41 empty bands): 63 s on 4 vCPUs (Intel Xeon).", "Together these used 17 vCPU-minutes."]}}